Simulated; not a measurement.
{"reaction": "InH3(PMe3) → InH3 + PMe3", "what": "Loss of PMe3 from trihydrido(trimethylphosphine)indium as a neutral molecule, in the gas", "ligands": {"PMe3": "trimethylphosphine"}, "about": "Each species is calculated as one uncharged molecule in vacuum, in its lowest form found, whatever its form in a real solid, liquid or vapour. Molecules are chosen to fill series, and some have never been made.", "series": ["Loss of PMe3 from MH3(PMe3) as a neutral molecule, in the gas", "Loss of L from InH3L as a neutral molecule, in the gas", "Loss of PMe3 from In(PMe3)Z3 as a neutral molecule, in the gas"], "method": {"program": "The DFT code, in Gaussian basis sets, with all electrons and scalar relativity (X2C).", "structures": "Shapes, conformers and spins were searched with the learned potential OrbMol-v2. The lowest few of each spin were then relaxed in PBE0-D3(BJ), which also gave the harmonic vibrations. That used x2c-TZVPPall on C and H, and the energies' basis on other atoms.", "energies": "Single points on those structures, each with a search for lower electronic states, in x2c-TZVPPall (quadruple zeta from K on) with added diffuse functions, and with no counterpoise correction. Open shells are unrestricted, and so is a singlet where that lowers it. Each species has the spin that is lowest in ωB97M-V, which is the main method. ωB97M(2) is a double hybrid.", "CCSD(T)": "On restricted Hartree–Fock orbitals, in x2c-TZVPPall, plus MP2's change on going to x2c-QZVPPall with added diffuse functions. Hf to Hg instead have cc-pwCVTZ-PP and cc-pwCVQZ-PP, with core potentials. The valence is correlated, with any shells just under it, and the rest is frozen. It isn't extrapolated to a complete basis.", "thermal_terms": "An ideal gas at 1 bar, of rigid rotors with PBE0-D3(BJ)'s unscaled harmonic vibrations. The entropy of modes under about 100 cm⁻¹ is damped by Grimme's formula. Only one conformer counts, so entropies and free energies of floppy molecules are rough. All the methods share these terms, and the spin–orbit shift.", "charges_and_bond_orders": "Intrinsic charges and spin populations come from the DFT code's own form of intrinsic atomic orbitals, and bond orders are Wiberg–Mayer indices in similar orbitals.", "spin_orbit_coupling": "Its shift is that of self-consistent two-component PBE0, in a triple-zeta basis with spin–orbit core potentials on heavy atoms. A light degenerate radical has its first-order lowering instead, and a free F, Cl or Br atom has its hydride's shift plus that lowering (an atom's from the DFT code's built-in PBE atom)."}, "check_against_measurements": "On 25 measured binding enthalpies of neutral ligands (mostly CO on transition metals, and amines and ethers on group 13), ωB97M-V is off by a mean of 13 kJ/mol (12%), and misses the marks that were set beforehand. Its changes between like molecules are 52% off, and 23 of the 27 clear ones have the right sign. The other methods' mean errors are PBE0-D3(BJ) 14% (a miss), r²SCAN-D4 17% (a miss), ωB97M(2) 27% (a miss), CCSD(T) 9.9% on 18. CCSD(T)'s leaves out 2 cases with a free Cu atom or opposed spins, withheld by a rule made after this check showed that such values can be far off.", "check_of_the_search": "Of 139 random reactions that were searched again, with 2.5 times the effort and other random starts, 0 of 263 species and 2 of 32 saddles came out over 4 kJ/mol lower. The largest fall in a barrier was 41 kJ/mol (13%). The reaction enthalpies moved by a mean of 0.1 kJ/mol (0.04%). That leaves out 1 whose repeat hadn't ended.", "products_less_reactants": {"enthalpy_at_298_K_kJ_per_mol": {"ωB97M-V": 81.2, "PBE0-D3(BJ)": 90.9, "r²SCAN-D4": 91.0, "ωB97M(2)": 85.0, "CCSD(T)": 82.3}, "agreement": "The 5 values agree on its sign. They span 10 kJ/mol, or 12% of ωB97M-V's.", "its_parts_kJ_per_mol": {"ωB97M-V electronic energy": 88.1, "spin–orbit shift": -0.2, "PBE0-D3(BJ) zero-point energy": -6.6, "heating to 298 K": -0.1}, "PBE0-D3(BJ)_entropy_at_298_K_J_per_mol_K": 131, "ωB97M-V_Gibbs_energy_at_1_bar_kJ_per_mol": {"298 K": 42, "500 K": 14, "700 K": -15}, "D3(BJ)_dispersion's_part_of_PBE0's_value_kJ_per_mol": 11.8}, "the_broken_bond_in_PBE0-D3(BJ)": {"ligand": "PMe3", "distances_Å": {"In–P": 2.665}, "bond_order": 0.61, "relaxed_force_constant_N_per_m": 65, "ligand's_intrinsic_charge_e": 0.39, "ligand's_Bader_charge_e": 0.19, "electronic_energy_to_part_the_unrelaxed_fragments_kJ_per_mol": 117, "their_relaxation_afterwards_kJ_per_mol": {"the rest": -12, "the ligand": -8}}, "ceilings_on_the_rate": {"method": "A rough ceiling, as no path was searched: the equilibrium constant, times the rate at which the two products would rejoin if every collision of hard spheres 5 Å across did so, and at most kT/h. A barrier to rejoining, a change of spin or the need to line up makes the real rate lower, perhaps by powers of ten. It's the forward rate alone, in the high-pressure limit, so a small molecule at a reactor's pressure can be far slower, and a surface far faster. The rates aren't checked against measurements, and an error of 10 kJ/mol changes one 8-fold at 300 °C. The methods share their entropies, whose error can be tenfold too, and isn't in the spread.", "200 °C": {"log10_of_the_rate_per_s": {"ωB97M-V": 7.8, "PBE0-D3(BJ)": 6.8, "r²SCAN-D4": 6.8, "ωB97M(2)": 7.4, "CCSD(T)": 7.7}, "spread_across_methods_in_powers_of_ten": 1.1, "in_ωB97M-V": {"set_by": "the products' parting", "ΔH_kJ_per_mol": 79, "log10_of_the_prefactor_of_exp(−ΔH/RT)_per_s": 16.5}}, "300 °C": {"log10_of_the_rate_per_s": {"ωB97M-V": 9.4, "PBE0-D3(BJ)": 8.5, "r²SCAN-D4": 8.5, "ωB97M(2)": 9.1, "CCSD(T)": 9.3}, "spread_across_methods_in_powers_of_ten": 0.9, "in_ωB97M-V": {"set_by": "the products' parting", "ΔH_kJ_per_mol": 77, "log10_of_the_prefactor_of_exp(−ΔH/RT)_per_s": 16.5}}, "400 °C": {"log10_of_the_rate_per_s": {"ωB97M-V": 10.5, "PBE0-D3(BJ)": 9.8, "r²SCAN-D4": 9.8, "ωB97M(2)": 10.2, "CCSD(T)": 10.4}, "spread_across_methods_in_powers_of_ten": 0.8, "in_ωB97M-V": {"set_by": "the products' parting", "ΔH_kJ_per_mol": 76, "log10_of_the_prefactor_of_exp(−ΔH/RT)_per_s": 16.4}}}, "species": [{"species": "InH3(PMe3)", "name": "trihydrido(trimethylphosphine)indium", "formula": "C3H12InP", "spin": "singlet", "starts_relaxed": {"by the learned potential": 32, "by DFT, until clearly higher": 3}, "in_PBE0-D3(BJ)": {"bonds_to_the_centre": [{"ligand": "H", "count": 3, "distances_Å": {"In–H": 1.74}, "bond_order": 0.94, "relaxed_force_constant_N_per_m": 170, "ligand's_intrinsic_charge_e": -0.2}, {"ligand": "PMe3", "count": 1, "distances_Å": {"In–P": 2.665}, "bond_order": 0.61, "relaxed_force_constant_N_per_m": 65, "ligand's_intrinsic_charge_e": 0.39}], "angles_degrees": {"H–In–H": [118], "H–In–P": [98]}, "centre's_charge_e": {"intrinsic": 0.2, "Bader": 1.02}, "dipole_moment_D": 5.89, "highest_filled_level_eV": -7.15, "orbital_gap_eV": 6.63, "zero_point_energy_kJ_per_mol": 345.6, "entropy_at_298_K_J_per_mol_K": 413, "strongest_harmonic_infrared_bands_[cm⁻¹,km/mol]": [[590, 405], [605, 227], [977, 77], [1744, 677], [1760, 53]], "atoms_Å": "In 0.000 0.000 0.000; H -0.028 -1.735 -0.120; H -1.517 0.849 -0.056; H 1.424 0.834 -0.552; C -0.823 -0.574 3.671; P 0.448 0.193 2.621; C 1.997 -0.574 3.185; C 0.555 1.897 3.246; H -0.898 -1.634 3.426; H -1.787 -0.110 3.463; H -0.588 -0.463 4.732; H 1.985 -1.634 2.930; H 2.835 -0.110 2.666; H 2.131 -0.462 4.263; H 1.361 2.417 2.728; H 0.741 1.919 4.322; H -0.378 2.416 3.029"}}, {"species": "InH3", "name": "indium trihydride", "formula": "H3In", "spin": "singlet", "starts_relaxed": {"by the learned potential": 16, "by DFT, until clearly higher": 3}, "in_PBE0-D3(BJ)": {"bonds_to_the_centre": [{"ligand": "H", "count": 3, "distances_Å": {"In–H": 1.725}, "bond_order": 0.94, "relaxed_force_constant_N_per_m": 189, "ligand's_intrinsic_charge_e": -0.18}], "angles_degrees": {"H–In–H": [120]}, "centre's_charge_e": {"intrinsic": 0.55, "Bader": 1.1}, "dipole_moment_D": 0.0, "highest_filled_level_eV": -8.17, "orbital_gap_eV": 6.27, "zero_point_energy_kJ_per_mol": 43.5, "entropy_at_298_K_J_per_mol_K": 229, "strongest_harmonic_infrared_bands_[cm⁻¹,km/mol]": [[603, 333], [622, 185], [1812, 604]], "atoms_Å": "In 0.000 0.000 0.000; H -1.164 -0.651 -1.095; H 1.631 -0.562 -0.040; H -0.467 1.212 1.135"}}, {"species": "PMe3", "name": "trimethylphosphine", "formula": "C3H9P", "smiles": "CP(C)C", "spin": "singlet"}], "run_times": ["search over shapes, conformers and spins, with the learned potential OrbMol-v2, 3 runs (4 to 17 atoms): 14 to 72 s each on 4 vCPUs (AMD EPYC).", "PBE0-D3(BJ) relaxations and vibrations, in the DFT code (17 atoms): 142 s on 8 vCPUs (AMD EPYC).", "single points in four functionals, with PBE0's charges and bond orders, in the DFT code (17 atoms): 84 s on 8 vCPUs (AMD EPYC).", "PBE0-D3(BJ) relaxations and vibrations, in the DFT code, 2 runs (4 to 13 atoms): 23 to 63 s each on 4 vCPUs (AMD EPYC).", "single points in four functionals, with PBE0's charges and bond orders, in the DFT code, 2 runs (4 to 13 atoms): 23 to 56 s each on 4 vCPUs (AMD EPYC).", "PBE0 single points without and with spin–orbit coupling, in the DFT code, 3 runs (4 to 17 atoms): 5 to 12 s each on 4 vCPUs (AMD EPYC).", "CCSD(T) in a triple-zeta basis, and MP2 in a quadruple-zeta one, in the DFT code, 2 runs (13 to 17 atoms): 18 to 136 s each on 16 vCPUs (AMD EPYC).", "CCSD(T) in a triple-zeta basis, and MP2 in a quadruple-zeta one, in the DFT code (4 atoms): 9 s on 4 vCPUs (AMD EPYC).", "PBE0-D3(BJ) single points of the two unrelaxed fragments, in the DFT code (4 atoms): 9 s on 4 vCPUs (AMD EPYC)."]}